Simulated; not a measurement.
{"formula": "PdAu2", "space_group": "I4/mmm", "property": "band gap", "method": {"name": "HSE06, without phonons or spin–orbit coupling", "program": "dft", "known_error": "In our tests HSE06 closed several narrow gaps, of up to 0.3 eV, and an optical one of 0.75 eV. A zero can also be false where the real crystal has a lower symmetry."}, "structure": {"cell": {"a": 2.908, "c": 11.79}, "sites": [["Pd", "2a", 0, 0, 0], ["Au", "4e", 0, 0, 0.3372]], "relaxed_in": "r²SCAN", "starting_structure": "a calculated one from the Open Quantum Materials Database"}, "values": {"band_gap_eV": 0.0, "band_gap_with_spin_orbit_eV": null}, "ground_state": {"method": "r²SCAN", "program": "dft", "energy_above_hull_meV_per_atom": 18, "band_gap_eV": 0.0, "band_gap_with_spin_orbit_eV": 0.0, "magnetic_order": "none"}, "notes_on_the_results": {"notes": ["HSE06 with spin–orbit coupling wasn't run, since so plain a metal would have no gap with it either.", "The remaining notes are on the crystal's structure and ground state.", "Another structure of this formula, one from Alexandria in space group C2/m, lies 11 meV per atom below the crystal."]}, "run_times": {"this_property": ["HSE06 single point with band energies (3 atoms, 486 k-points, bands at 7 k-points): 11 s on 16 vCPUs (AMD EPYC)."]}}